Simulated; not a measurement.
{"material": "ZrB₂ on GaN(0001)", "family": "contacts to nitride semiconductors", "design": {"semiconductor": "GaN", "face": "(0001)", "contact": "ZrB2"}, "name": "ZrB₂ on GaN(0001)", "semiconductor": "GaN", "semiconductor_face": "(0001)", "contact": "ZrB2", "contact_structure": "AlB₂ type", "contact_space_group": "P6/mmm", "spin": "none, so any magnetic order is left out", "terminating_element": null, "segregated_element": null, "method": "Periodic cells of alternating semiconductor and contact, each with two interfaces and its own orientation of the contact, which takes the strain. The learned potential PET-MAD chose each cell's endings and arrangement. Our DFT code then relaxed all but the semiconductor's middle in r²SCAN (PAW, 480 eV). A barrier joins r²SCAN's Fermi level to the bulk's HSE06 band edges through the electrostatic potential in that middle, with spin–orbit coupling in the valence edge. It is the named face's, and the interface energy is the mean of that face's and the opposite one's. The interface energy is against the bulk semiconductor and the strained contact, whose strain energy is the learned potential's, at the chemical potentials given, which are in the middle of any range that is left free, and against the pure element for any added atoms. That with no reservoir has each cell at the potentials that favour it least, of those that the two crystals allow. A relaxation has settled once its forces are under 0.12 eV/Å and the next step promises under 0.03 eV, or once they are under 0.35 eV/Å and two steps have gained under 0.03 eV.", "check_against_measurements": {"summary": "This method failed its comparison with measurements on such contacts. Against published electron barriers of 13 contacts on GaN and AlN, it was 1.16 eV off (root mean square), though studies of n-type and p-type layers differ by more than that among themselves. Within one study, the difference between two contacts was 1.00 eV off, which is worse than the 0.42 eV of predicting none. AlGaN₂, BN, most compounds and interface energies are unchecked. That comparison came before the search was made to favour stoichiometric faces, and a rerun of most of its cases was still worse than predicting none. The calculated gaps of GaN and AlN are 3.15 and 5.61 eV, against a measured 3.43 (Liu et al., MRS Proceedings) and 6.02 (Physical Review B 82, 075208, 2010). So these values are this method's, and aren't known to be a real contact's.", "properties": {}}, "notes": ["with one cell, the barrier is that of the arrangement found, and another search could give a different one", "on this polar face the barrier is rough, as the potential's slope in the semiconductor's middle is followed in a straight line to the face", "every interface is clean and at 0 K; the search lets the outer 3 to 4 Å of each crystal mix, which for a reactive metal can take up most or all of the contact, as that may be only 11 Å thick", "the search is short and can miss the lowest arrangement, and the barriers have no image lowering or band bending", "the k-mesh is shifted to leave out the zone's centre, so states at a band's very edge aren't sampled; a negative barrier means that the Fermi level lies in the band, and its size is rough", "VASP supplied the band edges' small steps from the k-mesh to the true extrema, and the spin–orbit shift", "in choosing the cells, any more or less N than a stoichiometric face has was priced at whichever end of the semiconductor's range of chemical potentials favours it least", "the search could add or remove outer atoms, so the element that meets the contact needn't be the one that usually ends this face"], "caution": "Some of these results are doubtful; see the notes after them.", "electron_barrier_eV": 1.8, "hole_barrier_eV": 1.35, "hse06_band_gap_eV": 3.15, "interface_energy_J_per_m2": 0.39, "interface_energy_with_no_reservoir_J_per_m2": 2.44, "values_are": "means over the cells", "cells_without_a_result": 0, "barrier_standard_error_eV": 0.27, "barrier_standard_error_is": "from the 0.27 eV by which such a contact's cells usually scatter", "chemical_potentials_against_the_elements_eV": {"Ga": -0.65, "N": -0.65, "Zr": -1.6, "B": -0.8}, "cells": [{"contact_face": "(0001)", "contact_strains_percent": [0.7, 0.7], "area_angstrom2": 26.4, "formula": "B24Ga24N27Zr15", "electron_barrier_eV": 1.8, "hole_barrier_eV": 1.35, "interface_energy_J_per_m2": 0.39, "rough_electron_barrier_at_the_opposite_face_eV": -1.17, "k_mesh": [6, 6, 1], "largest_force_eV_per_angstrom": 0.072, "relaxation_settled": true, "thickest_mixed_layer_angstrom": 0.0, "contact_atoms": 39, "contact_atoms_over_3.6_angstrom_from_the_semiconductors": 24, "structure_from_the_learned_potential": {"lattice_angstrom": [[0.0, 5.523, 0.0], [-4.783, -2.761, 0.0], [1.586, 0.922, 37.841]], "species": ["B", "B", "B", "B", "B", "B", "Zr", "Zr", "Zr", "N", "N", "N", "Ga", "Ga", "Ga", "N", "N", "N", "Ga", "Ga", "Ga", "N", "N", "N", "Ga", "Ga", "Ga", "N", "N", "N", "Ga", "Ga", "Ga", "N", "N", "N", "Ga", "Ga", "Ga", "N", "N", "N", "Ga", "Ga", "Ga", "N", "N", "N", "Ga", "Ga", "Ga", "N", "N", "N", "Ga", "Ga", "Ga", "N", "N", "N", "Zr", "Zr", "Zr", "B", "B", "B", "B", "B", "B", "Zr", "Zr", "Zr", "B", "B", "B", "B", "B", "B", "Zr", "Zr", "Zr", "B", "B", "B", "B", "B", "B", "Zr", "Zr", "Zr"], "cartesian_positions_angstrom": [[-3.182, 1.84, -14.222], [-1.588, 4.602, -14.222], [-4.776, -0.921, -14.222], [-4.777, 2.76, -14.221], [-1.588, 2.76, -14.221], [-3.182, -0.001, -14.221], [-3.181, 3.681, -12.537], [-1.587, 0.919, -12.537], [0.007, 3.681, -12.537], [-3.182, 0.0, -10.807], [-1.587, 2.762, -10.807], [-4.776, -2.761, -10.807], [-1.586, -0.921, -10.019], [-4.774, -0.921, -10.019], [-3.18, 1.841, -10.019], [-1.59, 4.603, -8.123], [-3.184, 1.842, -8.123], [-4.778, -0.919, -8.123], [-1.59, 2.763, -7.439], [-3.184, 0.002, -7.439], [-4.779, 2.764, -7.439], [-3.187, 0.0, -5.522], [0.002, 0.0, -5.523], [-1.592, 2.762, -5.523], [0.002, 1.842, -4.848], [-1.592, -0.919, -4.848], [-3.186, 1.842, -4.848], [0.0, 1.841, -2.917], [-1.594, -0.92, -2.917], [-3.188, 1.841, -2.917], [-3.188, 0.0, -2.277], [0.0, 0.0, -2.277], [-1.594, 2.761, -2.277], [-3.188, 0.0, -0.32], [0.0, 0.0, -0.32], [-1.594, 2.761, -0.32], [0.0, 1.841, 0.32], [-1.594, -0.92, 0.32], [-3.188, 1.841, 0.32], [0.0, 1.841, 2.277], [-1.594, -0.92, 2.277], [-3.188, 1.841, 2.277], [-3.188, 0.0, 2.917], [0.0, 0.0, 2.917], [-1.594, 2.761, 2.917], [-3.19, -0.001, 4.875], [-0.001, -0.001, 4.875], [-1.596, 2.76, 4.875], [-0.001, 1.841, 5.504], [-1.595, -0.921, 5.504], [-3.19, 1.84, 5.504], [-3.191, 1.839, 7.464], [-1.598, -0.922, 7.464], [-0.004, 1.839, 7.464], [-0.003, -0.002, 8.089], [-3.192, -0.001, 8.089], [-1.597, 2.76, 8.089], [-0.003, 5.519, 10.032], [-3.192, -0.004, 10.032], [-1.598, 2.758, 10.032], [-0.004, 1.839, 11.105], [-3.193, 1.839, 11.106], [-1.598, -0.922, 11.106], [-3.193, -1.844, 12.961], [-1.599, 0.917, 12.961], [-0.005, 3.678, 12.961], [-1.599, 2.759, 13.014], [-3.193, -0.002, 13.014], [-0.004, -0.002, 13.014], [-0.005, 1.839, 14.756], [-1.599, -0.923, 14.756], [-3.193, 1.839, 14.756], [-3.192, -1.843, 16.526], [-0.004, -0.001, 16.53], [-0.004, 3.68, 16.526], [-1.598, 2.76, 16.53], [-1.598, 0.918, 16.526], [-3.192, -0.001, 16.53], [-0.004, 1.84, 18.298], [-1.598, -0.921, 18.298], [-3.192, 1.84, 18.298], [-3.192, -1.842, 20.073], [-0.003, 0.0, 20.071], [-0.003, 3.681, 20.073], [-1.597, 2.762, 20.071], [-1.597, 0.92, 20.073], [-3.191, 0.0, 20.071], [-0.003, 1.842, 21.853], [-1.597, -0.92, 21.853], [-3.191, 1.842, 21.853]]}, "structure_relaxed_in_r2scan": {"lattice_angstrom": [[0.0, 5.523, 0.0], [-4.783, -2.761, 0.0], [1.587, 0.92, 37.854]], "species": ["B", "B", "B", "B", "B", "B", "Zr", "Zr", "Zr", "N", "N", "N", "Ga", "Ga", "Ga", "N", "N", "N", "Ga", "Ga", "Ga", "N", "N", "N", "Ga", "Ga", "Ga", "N", "N", "N", "Ga", "Ga", "Ga", "N", "N", "N", "Ga", "Ga", "Ga", "N", "N", "N", "Ga", "Ga", "Ga", "N", "N", "N", "Ga", "Ga", "Ga", "N", "N", "N", "Ga", "Ga", "Ga", "N", "N", "N", "Zr", "Zr", "Zr", "B", "B", "B", "B", "B", "B", "Zr", "Zr", "Zr", "B", "B", "B", "B", "B", "B", "Zr", "Zr", "Zr", "B", "B", "B", "B", "B", "B", "Zr", "Zr", "Zr"], "cartesian_positions_angstrom": [[-3.187, 1.841, -14.25], [-1.593, 4.602, -14.25], [-4.781, -0.92, -14.25], [-4.78, 2.761, -14.239], [-1.592, 2.761, -14.239], [-3.186, -0.001, -14.239], [-3.185, 3.681, -12.555], [-1.591, 0.919, -12.555], [0.003, 3.681, -12.555], [-3.188, 0.0, -10.787], [-1.594, 2.762, -10.787], [-4.782, -2.761, -10.787], [-1.594, -0.92, -10.045], [-4.782, -0.92, -10.045], [-3.188, 1.841, -10.045], [-1.593, 4.602, -8.116], [-3.188, 1.841, -8.116], [-4.782, -0.92, -8.116], [-1.594, 2.762, -7.45], [-3.188, 0.0, -7.45], [-4.782, 2.762, -7.45], [-3.189, 0.0, -5.517], [-0.0, 0.0, -5.517], [-1.594, 2.762, -5.517], [-0.0, 1.841, -4.854], [-1.594, -0.92, -4.854], [-3.188, 1.841, -4.854], [0.0, 1.841, -2.917], [-1.594, -0.92, -2.917], [-3.188, 1.841, -2.917], [-3.188, 0.0, -2.277], [0.0, 0.0, -2.277], [-1.594, 2.761, -2.277], [-3.188, 0.0, -0.32], [0.0, 0.0, -0.32], [-1.594, 2.761, -0.32], [0.0, 1.841, 0.32], [-1.594, -0.92, 0.32], [-3.188, 1.841, 0.32], [0.0, 1.841, 2.277], [-1.594, -0.92, 2.277], [-3.188, 1.841, 2.277], [-3.188, 0.0, 2.917], [0.0, 0.0, 2.917], [-1.594, 2.761, 2.917], [-3.185, -0.003, 4.856], [0.003, -0.002, 4.856], [-1.592, 2.758, 4.856], [0.003, 1.838, 5.51], [-1.591, -0.923, 5.51], [-3.186, 1.838, 5.51], [-3.183, 1.836, 7.449], [-1.589, -0.926, 7.449], [0.005, 1.836, 7.449], [0.006, -0.006, 8.102], [-3.183, -0.005, 8.102], [-1.588, 2.756, 8.102], [-0.002, 5.52, 10.025], [-3.19, -0.002, 10.025], [-1.596, 2.759, 10.025], [-0.012, 1.844, 11.124], [-3.2, 1.844, 11.124], [-1.606, -0.917, 11.124], [-3.197, -1.839, 12.968], [-1.603, 0.922, 12.968], [-0.009, 3.683, 12.968], [-1.602, 2.763, 13.016], [-3.197, 0.001, 13.016], [-0.008, 0.001, 13.016], [-0.009, 1.843, 14.778], [-1.603, -0.919, 14.778], [-3.197, 1.843, 14.778], [-3.197, -1.839, 16.537], [-0.008, 0.001, 16.54], [-0.009, 3.683, 16.537], [-1.602, 2.762, 16.54], [-1.603, 0.922, 16.537], [-3.196, 0.001, 16.54], [-0.008, 1.842, 18.302], [-1.602, -0.919, 18.302], [-3.196, 1.842, 18.302], [-3.196, -1.84, 20.079], [-0.006, 0.0, 20.072], [-0.007, 3.682, 20.079], [-1.6, 2.761, 20.072], [-1.602, 0.921, 20.079], [-3.195, 0.0, 20.072], [-0.006, 1.84, 21.854], [-1.6, -0.921, 21.854], [-3.194, 1.84, 21.854]]}}], "notes_on_the_results": {"notes": ["in cell 1 the two interfaces together hold much more N than the semiconductor's formula gives, as the search could add and remove atoms; a real contact with less N to draw on could have another barrier", "the search could add or remove atoms at the chemical potentials given, as if from a reservoir, and the interface energy includes what that gained; had the two crystals been their only source, with pure elements left over, the same cells would give 2.44 J/m², or less if those elements reacted in turn"]}, "run_times": ["structure search with the learned potential PET-MAD, 2 runs (90 to 211 atoms): 655 to 1,075 s each on 16 vCPUs (AMD EPYC).", "r²SCAN relaxation in our DFT code (90 atoms): 418 s on 16 vCPUs (Intel Xeon).", "r²SCAN single point in our DFT code (90 atoms): 242 s on 16 vCPUs (AMD EPYC)."]}